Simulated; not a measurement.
{"formula": "Na4ScSbO6", "space_group": "C2", "property": "relaxed structure and formation energy", "method": {"name": "r²SCAN", "program": "dft", "known_error": "On oxides and halides in our tests, it missed measured formation enthalpies by 0.07 eV per atom and volumes by 1% on average. Its competing phases and elements may have used any of our builds. Put on one zero, their energies agreed within 0.13 meV per atom in nine of ten, but about one magnetic run in fifty ended in another state."}, "notes": ["A learned potential took the relaxation's first steps, and DFT finished it. No distortion of lower symmetry was looked for, except any that an order of spins or orbitals brings, so the crystal may be unstable against one.", "The values with spin–orbit coupling rest on a further run, with no atom moved. All the others leave it out.", "The hull is built from a list of measured and predicted phases of these elements, in the same method. Most of those were relaxed by a learned potential and then loosely by DFT, which in a few left the potential's cell as it was.", "In our tests the cohesive energies of 22 transition metals missed by 0.4 eV per atom on average, and a compound carries its elements' errors in proportion.", "A label such as Na1 counts that element's sites, in the structure's order.", "The formation energy is relative to bcc Na, hcp Sc (ferromagnetic in r²SCAN, unlike the real metal; the moments lower that metal by about 40 meV per Sc atom), rhombohedral Sb and O₂ molecules.", "Our list of phases has no other structure of this formula, so none was compared.", "The gap in r²SCAN is typically 20 to 30% too narrow, by our tests."], "values": {"formation_energy_eV_per_atom": -2.273, "energy_above_hull_meV_per_atom": 0, "cohesive_energy_eV_per_atom": 4.6, "band_gap_eV": 3.78, "gap_is_direct": false, "least_direct_gap_eV": 3.92, "density_g_per_cm3": 4.14, "volume_Å3_per_atom": 11.85, "magnetic_order": "none", "formation_energy_with_spin_orbit_eV_per_atom": -2.27, "band_gap_with_spin_orbit_eV": 3.79, "least_direct_gap_with_spin_orbit_eV": 3.91, "dimensions_of_bonding": 3, "is_polar": true, "nearest_neighbours_Å": {"Sb–O": 2.01, "Sc–O": 2.13, "Na–O": 2.28}, "neighbours": {"Na1, Na2 and Na3": "6 O at 2.28 to 2.59 Å [NaO₆ octahedron, uneven bonds, angles 74 to 106°]", "Na4": "6 O (4 at 2.33 and 2 at 2.34 Å) [NaO₆ octahedron, angles 78 to 99°]", "Sc": "6 O (2 at 2.13, 2 at 2.14 and 2 at 2.15 Å) [ScO₆ octahedron, angles 77 to 95°]", "Sb": "6 O (2 at 2.01, 2 at 2.02 and 2 at 2.03 Å) [SbO₆ octahedron, angles 83 to 95°]", "O1, O2 and O3": "1 Sb at 2.01 to 2.03 Å, 1 Sc at 2.13 to 2.15 Å and 4 Na at 2.28 to 2.59 Å"}, "shortest_distances_of_other_pairs_Å": {"Na–Na": 3.02, "Na–Sb": 3.17, "Na–Sc": 3.17, "Sc–Sb": 3.18}, "lowest_mixture_of_other_formulas": [{"formula": "Na3SbO4", "space_group": "P2/c", "share_of_atoms": 0.667, "formation_energy_eV_per_atom": -1.829, "structure_is_from": "the Materials Project"}, {"formula": "NaScO2", "space_group": "R-3m", "share_of_atoms": 0.333, "formation_energy_eV_per_atom": -3.114, "structure_is_from": "the Materials Project"}], "energy_above_that_mixture_meV_per_atom": -16}, "structure": {"cell": {"a": 5.516, "b": 9.53, "c": 5.729, "beta": 109.2}, "sites": [["Na", "2a", 0, 0, 0], ["Na", "2a", 0, 0.3165, 0], ["Na", "2a", 0, 0.657, 0], ["Na", "2b", 0, 0.1584, 0.5], ["Sc", "2b", 0, 0.8258, 0.5], ["Sb", "2b", 0, 0.491, 0.5], ["O", "4c", 0.2008, 0.6503, 0.7102], ["O", "4c", 0.2313, 0.4771, 0.2928], ["O", "4c", 0.2444, 0.3474, 0.7105]], "relaxed_in": "r²SCAN", "before_relaxation": {"source": "a guess, made by putting other elements into another crystal's structure, and relaxing or resizing it with learned potentials", "space_group": "C2", "cell": {"a": 5.505, "b": 9.511, "c": 5.73, "beta": 109.16}, "sites": [["Na", "2a", 0, 0, 0], ["Na", "2a", 0, 0.3158, 0], ["Na", "2a", 0, 0.6558, 0], ["Na", "2b", 0, 0.1588, 0.5], ["Sc", "2b", 0, 0.8261, 0.5], ["Sb", "2b", 0, 0.4912, 0.5], ["O", "4c", 0.202, 0.6508, 0.7108], ["O", "4c", 0.2319, 0.4778, 0.2921], ["O", "4c", 0.2444, 0.3471, 0.711]]}}, "notes_on_the_results": {"notes": ["Through their 6 O, Na1 to Na3 each share edges with 8 Na, 2 Sc and 2 Sb, and corners with 2 Na (Na–O–Na 165 to 166°), 2 Sc and 2 Sb. Through its 6 O, Na4 shares edges with 6 Na, 3 Sc and 3 Sb, and corners with 6 Na (Na–O–Na 165 to 166°). Through its 6 O, Sc shares edges with 9 Na and 3 Sb, and corners with 6 Na. Through its 6 O, Sb shares edges with 9 Na and 3 Sc, and corners with 6 Na.", "The relaxed crystal is itself among the listed phases, one built by analogy with a form of Li₄ScSbO₆.", "No moments survive from a start with parallel spins.", "The band gap is indirect, from a point near k = (0.37, 0.45, −0.17) to Γ. The least direct gap lies at Γ. Here k is in the reciprocal axes of the conventional cell."]}, "run_times": {"relaxation_and_ground_state": ["The learned potential PET-MAD, first guess at the structure, which DFT may not use (12 atoms): 12 s on 4 vCPUs (AMD EPYC).", "r²SCAN single point, 3 runs (12 atoms): from 9 s (36 k-points) to 31 s (256 k-points) on 4 vCPUs (Intel Xeon), summing to 58 s.", "r²SCAN relaxation (12 atoms, 64 k-points, 6 steps): 16 s on 4 vCPUs (Intel Xeon).", "r²SCAN single point with band energies (12 atoms, 4×4×4 k-mesh, bands at 151 k-points): 8 s on 16 vCPUs (Intel Xeon).", "r²SCAN single point with band energies (12 atoms, 4×4×4 k-mesh, bands at 40 k-points): 16 s on 4 vCPUs (Intel Xeon).", "r²SCAN+SOC single point with band energies (12 atoms, 36 k-points, bands at 11 k-points): 7 s on 16 vCPUs (AMD EPYC).", "Together these used 11 vCPU-minutes."]}}